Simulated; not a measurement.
{"formula": "Rb3CeP2Se8", "space_group": "P2_1/c", "property": "electric field gradients and quadrupole couplings", "method": {"name": "r²SCAN+rVV10", "program": "dft", "known_error": "In our tests on 74 crystals, none a known magnet or with a U, 83 quadrupole couplings lay typically 10% from the measured ones, but small ones can be far off, and in four salts with nearly degenerate d orbitals Fe's Mössbauer splittings were mostly 1.6 to 3 times too large."}, "notes": ["The gradients are for atoms at rest. Vzz is the tensor's principal value of largest size. A coupling is the size of eQVzz/h, for the isotope's tabulated quadrupole moment Q (Stone, IAEA, INDC(NDS)-0833, 2021). A site's number counts its element's sites in the structure's order.", "Spin–orbit coupling is left out, which can move the gradients at and beside Ce. In our tests it moved some heavy elements' by next to nothing, and Bi's in Bi₂Se₃ by over half.", "The gradients are those of the magnetic state, whose order, uneven filling of the orbitals or slight distortion can give a site a gradient or an asymmetry that the structure's symmetry forbids. Where it makes a site's atoms differ, the largest is given. An NQR line leaves out the hyperfine field of that order, which would split it.", "The remaining notes are on the crystal's structure and ground state.", "r²SCAN leaves the 4f electron of trivalent Ce at the Fermi level, which can make an insulator a metal. A partly filled 4f shell has several states in r²SCAN, and a calculation can end in one that is up to 0.1 eV per atom above the lowest.", "r²SCAN+rVV10 can choose the wrong magnetic order, or give one to a crystal that really has none."], "caution": "Some of these results are doubtful; see the notes after them.", "values": {"sites": {"Rb1": {"Vzz_1e21_V_per_m2": 4.44, "asymmetry": 0.53, "Vzz_axis": "at 55° to its shortest bond (to Se)", "isotope": "87Rb", "quadrupole_coupling_size_MHz": 14.3, "highest_NQR_line_MHz": 7.49}, "Rb2": {"Vzz_1e21_V_per_m2": -2.32, "asymmetry": 0.35, "Vzz_axis": "at 34° to its shortest bond (to Se)", "isotope": "87Rb", "quadrupole_coupling_size_MHz": 7.5, "highest_NQR_line_MHz": 3.82}, "Rb3": {"Vzz_1e21_V_per_m2": 3.43, "asymmetry": 0.72, "Vzz_axis": "at 71° to its shortest bond (to Se)", "isotope": "87Rb", "quadrupole_coupling_size_MHz": 11.1, "highest_NQR_line_MHz": 6.0}, "Ce": {"Vzz_1e21_V_per_m2": null}, "P1": {"Vzz_1e21_V_per_m2": 1.61, "asymmetry": 0.82}, "P2": {"Vzz_1e21_V_per_m2": -1.17, "asymmetry": 0.73}, "Se1": {"Vzz_1e21_V_per_m2": 42.1, "asymmetry": 0.14}, "Se2": {"Vzz_1e21_V_per_m2": 48.7, "asymmetry": 0.06}, "Se3": {"Vzz_1e21_V_per_m2": 44.7, "asymmetry": 0.15}, "Se4": {"Vzz_1e21_V_per_m2": 44.4, "asymmetry": 0.1}, "Se5": {"Vzz_1e21_V_per_m2": 43.8, "asymmetry": 0.18}, "Se6": {"Vzz_1e21_V_per_m2": 48.1, "asymmetry": 0.1}, "Se7": {"Vzz_1e21_V_per_m2": 42.9, "asymmetry": 0.08}, "Se8": {"Vzz_1e21_V_per_m2": 40.5, "asymmetry": 0.11}}}, "structure": {"cell": {"a": 9.513, "b": 18.127, "c": 10.016, "beta": 89.34}, "sites": [["Rb", "4e", 0.0995, 0.2089, 0.141], ["Rb", "4e", 0.2352, 0.0315, 0.5182], ["Rb", "4e", 0.3969, 0.7036, 0.858], ["Ce", "4e", 0.2755, 0.5129, 0.4705], ["P", "4e", 0.0273, 0.5991, 0.7237], ["P", "4e", 0.4962, 0.1054, 0.243], ["Se", "4e", 0.0409, 0.0217, 0.1813], ["Se", "4e", 0.0732, 0.6272, 0.9294], ["Se", "4e", 0.1734, 0.6567, 0.5869], ["Se", "4e", 0.1907, 0.1298, 0.8286], ["Se", "4e", 0.277, 0.6177, 0.2269], ["Se", "4e", 0.3757, 0.182, 0.3652], ["Se", "4e", 0.4511, 0.5149, 0.7505], ["Se", "4e", 0.4627, 0.1257, 0.0268]], "relaxed_in": "r²SCAN+rVV10", "starting_structure": "a calculated one from the Materials Project"}, "ground_state": {"method": "r²SCAN+rVV10", "program": "dft", "energy_above_hull_meV_per_atom": 0, "magnetic_order": "antiferromagnetic", "kind_of_order_is_decided_in_this_method": false}, "notes_on_the_results": {"notes": ["In 10²¹ V/m², Vzz comes out as −7.68 (asymmetry 0.34) at Ce. That isn't given as a value, since the f shell may be partly filled, and this calculation can't be relied on for which of its orbitals are filled.", "Where the asymmetry is near 1, Vzz's sign and axis say little.", "The remaining notes are on the crystal's structure and ground state.", "The magnetic order is undecided, since the lowest states are too close to rank with confidence.", "Beside the open 4f shell of trivalent Ce, the gap in r²SCAN+rVV10 usually opens at the 4f levels, and one of this size was typically a third of HSE06's in our tests."]}, "run_times": {"this_property": ["r²SCAN+rVV10 single point with electric field gradients (56 atoms, 24 k-points, spin-polarised): 42 min on 16 vCPUs (Intel Xeon)."]}}